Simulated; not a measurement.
{"formula": "BiCd2InO6", "space_group": "R3", "property": "spin–orbit splittings at the band edges", "method": {"name": "r²SCAN with spin–orbit coupling", "program": "our DFT code", "known_error": "In our tests on 11 semiconductors with no atom heavier than tellurium, r²SCAN's split-off energies were typically 5% under the measured ones (in Carrier and Wei, arXiv:cond-mat/0403409), while its gaps are usually too narrow, and its spin splittings have had only one test against measurement (Sakano et al., arXiv:1205.3005)."}, "notes": ["The bands, and so the gap, were made self-consistent with spin–orbit coupling, with no atom moved.", "Coordinates of k are in the reciprocal axes of the conventional cell.", "The remaining notes are on the crystal's structure and ground state.", "The gap of an oxide of Zn, Cd, In or tetravalent Sn in r²SCAN is often half the real one."], "structure": {"cell": {"a": 5.609, "c": 14.997}, "sites": [["Bi", "3a", 0, 0, 0], ["Cd", "3a", 0, 0, 0.2136], ["Cd", "3a", 0, 0, 0.484], ["In", "3a", 0, 0, 0.6993], ["O", "9b", 0.0183, 0.3813, 0.2676], ["O", "9b", 0.0484, 0.6817, 0.7591]], "relaxed_in": "r²SCAN", "starting_structure": "a calculated one, made by putting other elements into a structure from the Materials Project or the Crystallography Open Database and relaxing it with the learned potential PET-OMat"}, "values": {"r²SCAN_gap_without_the_coupling_eV": 0.71, "r²SCAN_gap_with_the_coupling_eV": 0.73, "valence_top_at": "near k = (0.19, −0.09, 0.44)", "conduction_bottom_at": "Γ", "valence_spin_splitting_meV": 6, "conduction_spin_splitting_meV": 0, "conduction_spin_splitting_coefficient_α_eV_Å": "under 0.05"}, "ground_state": {"method": "r²SCAN", "program": "our DFT code", "energy_above_hull_meV_per_atom": 0, "magnetic_order": "none"}, "notes_on_the_results": {"notes": ["Without the coupling, neither edge is a threefold level that lies clear of the other bands, so no split-off energy is given.", "Spins at the valence edge: the band's two branches lie 5.8 meV apart. The edge is a valley away from the k-points at which time reversal makes them meet, so it has no linear coefficient. Of such points the band comes nearest to the edge at Γ, 27 meV lower, near which its branches part by 2αk, with α of 0.14 eV Å along [0 0 1] and next to nothing across it.", "Spins at the conduction edge: the band's two branches lie within 1 meV of each other. Near Γ they have no splitting that is linear in k, or one with a coefficient under 0.05 eV Å. The fit gives about 0.025, which is too small to be resolved here.", "The remaining notes are on the crystal's structure and ground state.", "An estimate puts this formula's other structure higher. It rests on a stored DFT result in VASP's r²SCAN, shifted by a fit to the scale of our DFT code's r²SCAN. Only the shift depends on a structure that a learned potential relaxed."]}, "run_times": {"this_property": ["Our DFT code, r²SCAN+SOC single point with band energies (10 atoms, 5×5×5 k-mesh, with a search for the band edges over many further k-points): 20 s on 16 vCPUs (AMD EPYC)."]}}